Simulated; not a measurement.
{"case": "Pt in place of Ti at the interface of TiSi(001) on Si(111)", "method": "The results below are calculated by density functional theory, and not measured. Each follows the name of its functional. The learned potential PET-MAD relaxed 134 starting structures. From its lowest and undistorted sites, r²SCAN in our DFT code (PAW, 500 eV, Gaussian smearing of 0.1 eV) relaxed 18 to 0.02 eV/Å on a shifted 3×3 k-mesh, and gave the listed sites' values on 6×6. The slab has a dipole correction. Its two ends are held, at the distance that PET-MAD's relaxation or else the clean cell gave, unless r²SCAN's stress across it was over 0.3 GPa and so reset that. HSE06, also in our DFT code, ran on the whole cell at r²SCAN's structures. Its value is its difference from r²SCAN on 4×4, added to r²SCAN's. Taking that on 3×3 instead moves the energies and shifts that are given by up to 0.01 eV. For 3 of HSE06's sites our DFT code warned that a state with a gap or unpaired electrons might lie lower, which wasn't pursued. Band edges are the bulk crystal's in the same functional, placed in the cell by the potential at its atoms. For the lower density, only each region's lowest site, and any undistorted rival of a distorted one, were relaxed again by r²SCAN in a wider cell, with spin where they had it and values on 3×3. The meshes leave a change of under about 0.03 eV between the densities unresolved. A site has spin only where a moment is given. Nothing has spin–orbit coupling.", "check_against_measurements": "This method failed its check against measurements: r²SCAN missed 14 segregation and partition energies at silicides and germanides by 0.46 eV (root mean square), against 0.28 eV for guessing zero, though nearly all of those rest on one study each and about half weren't at equilibrium. Its shifts at the lowest site missed 22 measured changes in the effective barrier, mostly at unknown densities of dopant, by 0.26 eV, against 0.29 eV for guessing no change, and had the right sign for only 11 of the 15 that were 0.1 eV or more. No measurement tested the segregation energy from the semiconductor's interior, which site is lowest, the barriers themselves, or any value in HSE06 or at the lower density.", "numerical_checks": "In 24 cases at contacts, r²SCAN single points in VASP came within 0.08 eV of our DFT code's for one segregation energy each and any shift, and a finer k-mesh moved those by up to 0.04 eV. A longer search found no lower site for that energy but for a form of Se in Si that only a dense sheet can take. A slab thinner by a fifth moved four dopants' energies at one contact by up to 0.07 eV from the semiconductor's interior and 0.13 eV from the metal's.", "limits": "This is one ordered interface at 0 K, with one dopant atom in each cell. It has no steps, dislocations, vacancies, clusters or second phases, which can dominate a real sample, and nothing tests whether so much of the dopant would dissolve.", "interface": "Calculated figures here are r²SCAN's, unless another method is named. TiSi (FeB type, space group Pnma, with a = 6.51, b = 3.63 and c = 4.99 Å before straining) is laid with its (001) face on Si(111), and its [0 1 0] direction along the semiconductor's [1 0 −1]. The semiconductor has r²SCAN's own lattice, and the contact is strained to fit it, by +6.0% along that direction and +2.5% across it. That leaves it under a mean tension of 7.7 GPa, which a relaxed film lacks. That stress lowers a dopant's energy inside the contact by about 0.24 eV for each 5 Å³ that it adds, and does the opposite for one that shrinks the crystal. This orientation was picked because it fits a small cell, and needn't be the one in which a real film grows. The Si ends in a plane of 4 Si. The next plane has 2 Ti and 2 Si, and the one over it 2 Ti and 2 Si. The bonds from the semiconductor to the contact, up to 1.2 times the sum of the covalent radii, are 10 Si–Ti of 2.65 to 2.97 Å and 2 Si–Si of 2.34 Å. The slab has 29 Å of the semiconductor under 16 Å of the contact. The contact's far face is held on the strained crystal's sites, and is bare. Hydrogen closes every bond of the semiconductor's far face. The learned potential PET-MAD searched over where each crystal ends and how the two lie, with single atoms of Ti and Si added or removed, and r²SCAN relaxed 4 of its lowest structures. The lowest of those was taken. Short anneals with that potential then found no lower arrangement of the same atoms. The search may have missed a lower structure, and kept only abrupt ones, so any mixing or further reaction of the two crystals is left out. The structure wasn't compared with a measured one.", "definitions": "The segregation energy is that of the cell with Pt on the lowest site found at the interface, less that with it on the lowest found in one side's interior, both in place of Ti. It is negative where the dopant prefers the interface, which reaches from about 3.0 Å under the boundary to 3.8 Å over it. The boundary is the height at which Si, below, meets TiSi. The energies in sites count from that lowest site at the interface. Every cell is neutral and has one dopant, so in an interior too the dopants form a sheet. Its carriers can pass to the other side, 1 to 2 nm away, so that reference isn't a bulk crystal's at a set Fermi level. The shift is the doped cell's barrier for electrons less the clean cell's, from the electrostatic potential at the deep atoms of each side, so that it includes any band bending in the first 1 to 2 nm. The barrier for holes changes by as much the other way. A barrier lies between the Fermi level and a band edge of bulk Si, and is negative where the Fermi level is in that band. Pt was also tried in place of Si or as an interstitial, with DFT only where the potential put that near the lowest. Sites that replace different atoms are compared at the chemical potentials that the crystals Si and TiSi set.", "warnings": ["In r²SCAN the fit leaves TiSi under a mean tension of 7.7 GPa, which can move a misfitting dopant's energy there by tenths of an eV from a relaxed film's.", "Some of these results are doubtful; see the notes after them."], "dopant_density_in_1e14_per_cm2": 1.95, "segregation_energy_eV": {"from the interior of TiSi": {"r2SCAN": -0.48, "HSE06": -0.51}}, "electron_barrier_shift_eV": {"r2SCAN": 0.39, "HSE06": 0.45}, "lowest_site_at_the_interface": {"relaxed_in": "r2SCAN", "place": "the first atomic layer of TiSi", "sort": "in place of Ti", "height_over_the_boundary_A": 1.5, "neighbours": "5 Si at 2.38 to 2.66 Å and 3 Ti at 2.81 to 3.00 Å", "replaces_atom": 85, "moved_off_that_site_A": 0.8}, "barriers_eV": {"r2SCAN": {"clean": {"for electrons": 0.24, "for holes": 0.53}, "doped": {"for electrons": 0.63, "for holes": 0.14}}, "HSE06": {"clean": {"for electrons": 0.35, "for holes": 0.8}, "doped": {"for electrons": 0.8, "for holes": 0.35}}}, "at_a_lower_density_in_r2SCAN": {"dopant_density_in_1e14_per_cm2": 0.49, "segregation_energy_eV": {"from the interior of TiSi": -0.59}, "electron_barrier_shift_eV": 0.09, "neighbours_at_the_interface": "5 Si at 2.38 to 2.64 Å and 3 Ti at 2.84 to 2.98 Å"}, "over_all_sorts_of_site_in_r2SCAN": {"lowest_sort": {"at the interface": "in place of Si", "inside Si": "in place of Si", "inside TiSi": "in place of Si"}, "segregation_energy_eV": {"from the interior of Si": -0.93, "from the interior of TiSi": -0.71}, "electron_barrier_shift_eV": 0.17}, "sites": [{"relaxed_in": "r2SCAN", "place": "the interior of Si", "sort": "in place of Si", "height_over_the_boundary_A": -14.3, "neighbours": "4 Si at 2.33 to 2.35 Å", "replaces_atom": 36, "counts_as_the_interface": false, "energy_eV": {"r2SCAN": 0.43}}, {"relaxed_in": "r2SCAN", "place": "the second atomic layer of Si", "sort": "in place of Si", "height_over_the_boundary_A": -1.7, "neighbours": "4 Si at 2.35 to 2.41 Å and 1 Ti at 2.69 Å", "replaces_atom": 71, "counts_as_the_interface": true, "energy_eV": {"r2SCAN": -0.49}, "electron_barrier_shift_eV": {"r2SCAN": 0.46}}, {"relaxed_in": "r2SCAN", "place": "the first atomic layer of Si", "sort": "in place of Si", "height_over_the_boundary_A": -0.4, "neighbours": "5 Si at 2.39 to 2.81 Å and 2 Ti at 2.69 to 2.76 Å", "replaces_atom": 76, "counts_as_the_interface": true, "energy_eV": {"r2SCAN": -0.5, "HSE06": -0.51}, "electron_barrier_shift_eV": {"r2SCAN": 0.17, "HSE06": 0.22}}, {"relaxed_in": "r2SCAN", "place": "the second atomic layer of TiSi", "sort": "in place of Ti", "height_over_the_boundary_A": 1.3, "neighbours": "6 Si at 2.35 to 2.72 Å and 1 Ti at 3.14 Å", "replaces_atom": 88, "moved_off_that_site_A": 0.7, "counts_as_the_interface": true, "energy_eV": {"r2SCAN": 0.25}, "electron_barrier_shift_eV": {"r2SCAN": -0.09}}, {"relaxed_in": "r2SCAN", "place": "the first atomic layer of TiSi", "sort": "in place of Ti", "height_over_the_boundary_A": 1.5, "neighbours": "5 Si at 2.38 to 2.66 Å and 3 Ti at 2.81 to 3.00 Å", "replaces_atom": 85, "moved_off_that_site_A": 0.8, "counts_as_the_interface": true, "energy_eV": {"r2SCAN": 0.0, "HSE06": 0.0}, "electron_barrier_shift_eV": {"r2SCAN": 0.39, "HSE06": 0.45}}, {"relaxed_in": "r2SCAN", "place": "the second atomic layer of TiSi", "sort": "in place of Ti", "height_over_the_boundary_A": 2.2, "neighbours": "7 Si at 2.35 to 3.21 Å and 5 Ti at 3.12 to 3.23 Å", "replaces_atom": 88, "moved_off_that_site_A": 0.5, "counts_as_the_interface": true, "energy_eV": {"r2SCAN": 0.28}, "electron_barrier_shift_eV": {"r2SCAN": -0.09}}, {"relaxed_in": "r2SCAN", "place": "the third atomic layer of TiSi", "sort": "in place of Ti", "height_over_the_boundary_A": 3.3, "neighbours": "7 Si at 2.46 to 2.73 Å and 5 Ti at 3.14 to 3.31 Å", "replaces_atom": 86, "counts_as_the_interface": true, "energy_eV": {"r2SCAN": 0.2}, "electron_barrier_shift_eV": {"r2SCAN": -0.01}}, {"relaxed_in": "r2SCAN", "place": "the interior of TiSi", "sort": "in place of Ti", "height_over_the_boundary_A": 8.1, "neighbours": "7 Si at 2.42 to 2.95 Å and 7 Ti at 3.20 to 3.38 Å", "replaces_atom": 105, "counts_as_the_interface": false, "energy_eV": {"r2SCAN": 0.48, "HSE06": 0.51}}, {"relaxed_in": "r2SCAN", "place": "the interior of TiSi", "sort": "in place of Si", "height_over_the_boundary_A": 9.2, "neighbours": "2 Si at 2.44 to 2.45 Å and 7 Ti at 2.62 to 2.79 Å", "replaces_atom": 110, "counts_as_the_interface": false, "energy_eV": {"r2SCAN": 0.22}}], "change_in_an_electrons_potential_energy": {"about": "In r²SCAN, with the dopant on that lowest site: the median over the other atoms in slices of 4 Å, against the deep atoms of Si.", "height_over_the_boundary_A": [-30, -27, -22, -18, -14, -10, -5, -1, 2, 6, 10, 14, 17], "eV": [0.0, 0.0, 0.0, 0.0, 0.0, 0.0, 0.0, -0.04, -0.5, -0.38, -0.38, -0.39, -0.39]}, "structures": {"about": "Cartesian positions in Å, both relaxed in r²SCAN. The doped one has the lowest site at the interface, and began from PET-MAD's relaxed structure. Atoms count from 1.", "cell": [[7.6993, 0.0, 0.0], [-3.8496, 6.6678, 0.0], [0.0, 0.0, 61.125]], "boundary_z": 38.04, "held_atoms": [1, 2, 8, 9, 15, 16, 22, 23, 29, 30, 31, 32, 119, 120, 121, 122, 137, 138, 139, 140], "clean": ["Si -1.911 3.332 7.995", "Si 0.014 4.444 8.755", "Si 0.013 4.444 11.110", "Si 1.937 5.555 11.896", "Si 1.936 5.555 14.253", "Si -3.839 6.666 15.039", "Si -3.840 6.666 17.397", "Si -3.835 6.666 7.995", "Si 1.939 1.110 8.755", "Si 1.938 1.110 11.110", "Si 3.862 2.221 11.897", "Si 3.861 2.221 14.253", "Si -1.914 3.333 15.040", "Si -1.915 3.333 17.397", "Si 1.939 3.333 7.995", "Si 3.864 4.444 8.755", "Si 3.862 4.443 11.110", "Si -1.913 5.555 11.896", "Si -1.914 5.555 14.253", "Si 0.011 6.666 15.040", "Si 0.010 6.666 17.397", "Si 0.014 6.666 7.995", "Si 5.788 1.110 8.754", "Si 5.787 1.110 11.109", "Si 0.012 2.221 11.896", "Si 0.011 2.221 14.253", "Si 1.935 3.333 15.039", "Si 1.934 3.333 17.397", "H -1.911 3.333 6.500", "H -3.835 6.666 6.500", "H 1.939 3.333 6.500", "H 0.014 6.666 6.500", "Si 1.934 1.110 18.183", "Si 1.933 1.110 20.540", "Si 3.857 2.221 21.327", "Si 3.856 2.220 23.685", "Si -1.919 3.334 24.468", "Si -1.919 3.334 26.824", "Si 0.005 4.440 27.617", "Si 0.004 4.436 29.976", "Si 1.928 5.563 30.738", "Si 0.009 4.444 18.184", "Si 0.008 4.444 20.542", "Si 1.932 5.556 21.327", "Si 1.931 5.556 23.684", "Si -3.844 6.666 24.474", "Si -3.844 6.665 26.832", "Si 1.929 1.114 27.612", "Si 1.929 1.118 29.968", "Si 3.854 2.213 30.777", "Si 5.783 1.110 18.183", "Si 5.782 1.110 20.540", "Si 0.007 2.221 21.327", "Si 0.006 2.220 23.685", "Si 1.931 3.334 24.468", "Si 1.930 3.334 26.824", "Si 3.854 4.440 27.617", "Si 3.854 4.436 29.976", "Si -1.921 5.563 30.738", "Si 3.859 4.444 18.184", "Si 3.858 4.444 20.541", "Si -1.917 5.556 21.327", "Si -1.918 5.556 23.684", "Si 0.006 6.666 24.474", "Si 0.005 6.665 26.832", "Si 5.779 1.114 27.612", "Si 5.779 1.118 29.968", "Si 0.004 2.213 30.777", "Si 1.928 5.552 33.089", "Si 3.853 6.650 33.889", "Si 3.854 6.508 36.248", "Si 1.929 1.112 36.905", "Si 3.853 2.230 33.144", "Si -1.921 3.356 33.908", "Si -1.919 3.413 36.254", "Si 0.005 4.318 37.330", "Si -1.921 5.552 33.089", "Si 0.003 6.650 33.889", "Si 0.005 6.508 36.248", "Si 5.778 1.112 36.905", "Si 0.004 2.230 33.144", "Si 1.928 3.356 33.908", "Si 1.931 3.412 36.254", "Si 3.854 4.318 37.329", "Ti 3.850 0.191 38.874", "Ti 1.938 0.978 41.368", "Ti 1.942 4.368 42.406", "Ti 3.853 3.527 39.925", "Si 0.012 5.848 41.343", "Si 1.928 2.022 39.066", "Si 1.931 5.351 39.881", "Si 3.861 2.545 42.335", "Ti 3.857 0.167 43.737", "Si 1.935 2.013 43.801", "Ti 0.000 0.191 38.874", "Ti 5.788 0.978 41.368", "Ti -1.908 4.368 42.406", "Ti 0.004 3.527 39.925", "Si 3.862 5.848 41.343", "Si 5.778 2.022 39.066", "Si -1.918 5.351 39.881", "Si 0.011 2.545 42.335", "Ti 0.007 0.167 43.737", "Si 5.784 2.013 43.801", "Ti 1.942 1.039 46.177", "Ti 1.941 4.378 47.307", "Ti 3.857 3.505 44.856", "Si 0.013 5.871 46.235", "Si 1.935 5.334 44.803", "Si 3.862 2.540 47.241", "Ti 3.855 0.166 48.613", "Ti 1.939 1.039 51.080", "Ti 1.932 4.351 52.161", "Ti 3.854 3.508 49.744", "Si 0.008 5.880 51.119", "Si 1.933 2.002 48.684", "Si 1.932 5.345 49.681", "Si 3.856 2.541 52.131", "Ti 3.848 0.161 53.492", "Ti 3.848 3.495 54.625", "Si 1.923 2.001 53.554", "Si 1.923 5.335 54.562", "Ti 5.791 1.040 46.176", "Ti -1.909 4.378 47.307", "Ti 0.008 3.505 44.856", "Si 3.863 5.871 46.235", "Si -1.915 5.334 44.803", "Si 0.012 2.540 47.241", "Ti 0.005 0.166 48.613", "Ti 5.789 1.039 51.080", "Ti -1.917 4.351 52.161", "Ti 0.005 3.508 49.744", "Si 3.858 5.880 51.119", "Si 5.782 2.002 48.684", "Si -1.917 5.345 49.681", "Si 0.007 2.541 52.131", "Ti -0.002 0.161 53.492", "Ti -0.002 3.495 54.625", "Si 5.773 2.001 53.554", "Si -1.926 5.335 54.562"], "doped": ["Si -1.911 3.332 7.912", "Si 0.014 4.444 8.672", "Si 0.012 4.433 11.027", "Si 1.936 5.543 11.813", "Si 1.935 5.534 14.170", "Si -3.840 6.644 14.956", "Si -3.842 6.635 17.314", "Si -3.835 6.666 7.913", "Si 1.939 1.110 8.672", "Si 1.937 1.099 11.027", "Si 3.861 2.209 11.814", "Si 3.860 2.200 14.171", "Si -1.915 3.310 14.956", "Si -1.917 3.301 17.313", "Si 1.939 3.333 7.913", "Si 3.864 4.444 8.673", "Si 3.862 4.433 11.027", "Si -1.913 5.543 11.814", "Si -1.915 5.534 14.170", "Si 0.009 6.644 14.957", "Si 0.008 6.635 17.314", "Si 0.014 6.666 7.912", "Si 5.788 1.110 8.672", "Si 5.787 1.099 11.027", "Si 0.012 2.209 11.813", "Si 0.010 2.200 14.170", "Si 1.934 3.310 14.956", "Si 1.932 3.301 17.313", "H -1.911 3.333 6.418", "H -3.835 6.666 6.418", "H 1.939 3.333 6.418", "H 0.014 6.666 6.417", "Si 1.932 1.078 18.099", "Si 1.930 1.069 20.456", "Si 3.854 2.179 21.243", "Si 3.852 2.170 23.601", "Si -1.923 3.282 24.384", "Si -1.925 3.274 26.740", "Si 0.000 4.379 27.532", "Si -0.002 4.367 29.891", "Si 1.922 5.493 30.654", "Si 0.007 4.411 18.100", "Si 0.005 4.402 20.458", "Si 1.930 5.514 21.243", "Si 1.928 5.505 23.600", "Si -3.848 6.613 24.390", "Si -3.850 6.604 26.749", "Si 1.925 1.053 27.526", "Si 1.924 1.047 29.881", "Si 3.846 2.139 30.699", "Si 5.782 1.078 18.099", "Si 5.780 1.069 20.456", "Si 0.005 2.178 21.244", "Si 0.003 2.169 23.602", "Si 1.927 3.282 24.384", "Si 1.926 3.274 26.740", "Si 3.849 4.378 27.536", "Si 3.847 4.364 29.897", "Si -1.927 5.493 30.654", "Si 3.857 4.411 18.100", "Si 3.855 4.402 20.457", "Si -1.920 5.514 21.243", "Si -1.922 5.505 23.600", "Si 0.002 6.614 24.388", "Si 0.000 6.605 26.747", "Si 5.773 1.053 27.527", "Si 5.770 1.047 29.882", "Si -0.003 2.141 30.686", "Si 1.906 5.483 33.005", "Si 3.846 6.566 33.789", "Si 3.845 6.468 36.155", "Si 1.924 1.045 36.797", "Si 3.845 2.125 33.066", "Si -1.934 3.278 33.801", "Si -1.919 3.320 36.142", "Si -0.013 4.216 37.264", "Si -1.913 5.483 33.005", "Si -0.004 6.557 33.871", "Si -0.007 6.424 36.266", "Si 5.761 1.039 36.797", "Si -0.004 2.151 33.052", "Si 1.923 3.279 33.803", "Si 1.900 3.328 36.144", "Si 3.842 4.244 37.215", "Pt 3.852 0.589 39.487", "Ti 1.803 1.040 41.358", "Ti 1.922 4.399 42.380", "Ti 3.847 3.566 39.846", "Si 0.001 5.877 41.425", "Si 1.892 1.993 38.948", "Si 1.887 5.417 39.844", "Si 3.850 2.555 42.309", "Ti 3.847 0.199 43.756", "Si 1.925 2.038 43.799", "Ti -0.003 0.166 38.804", "Ti 5.899 1.035 41.359", "Ti -1.925 4.401 42.376", "Ti 0.000 3.467 39.951", "Si 3.849 5.851 41.304", "Si 5.808 1.995 38.949", "Si -1.884 5.425 39.837", "Si -0.001 2.599 42.360", "Ti -0.002 0.187 43.719", "Si 5.774 2.040 43.799", "Ti 1.934 1.063 46.172", "Ti 1.932 4.396 47.301", "Ti 3.849 3.525 44.853", "Si 0.003 5.888 46.237", "Si 1.924 5.358 44.789", "Si 3.852 2.558 47.237", "Ti 3.850 0.180 48.615", "Ti 1.933 1.050 51.077", "Ti 1.928 4.355 52.160", "Ti 3.849 3.515 49.746", "Si 0.003 5.888 51.118", "Si 1.927 2.015 48.681", "Si 1.927 5.355 49.677", "Si 3.853 2.545 52.131", "Ti 3.848 0.161 53.492", "Ti 3.848 3.495 54.625", "Si 1.923 2.001 53.555", "Si 1.923 5.335 54.562", "Ti 5.776 1.063 46.172", "Ti -1.922 4.395 47.301", "Ti 0.001 3.532 44.870", "Si 3.853 5.891 46.221", "Si -1.924 5.357 44.789", "Si 0.003 2.555 47.242", "Ti 0.000 0.178 48.611", "Ti 5.783 1.050 51.077", "Ti -1.922 4.355 52.159", "Ti -0.001 3.516 49.745", "Si 3.853 5.888 51.116", "Si 5.776 2.015 48.681", "Si -1.922 5.355 49.677", "Si 0.003 2.545 52.132", "Ti -0.002 0.161 53.492", "Ti -0.002 3.495 54.625", "Si 5.773 2.001 53.555", "Si -1.926 5.335 54.562"]}, "notes_on_the_results": {"warnings": ["At the interface r²SCAN puts Pt 0.50 eV lower in place of Si, so the main values aren't those of its lowest site.", "Inside TiSi, r²SCAN puts Pt 0.26 eV lower in place of Si, so the main value from there isn't counted from its lowest site."]}, "run_times": ["r²SCAN relaxation in our DFT code, 21 runs (140 to 141 atoms): 134 to 342 s each on 16 vCPUs (AMD EPYC).", "search of the dopant's sites with the learned potential PET-MAD (140 atoms): 326 s on 16 vCPUs (AMD EPYC).", "r²SCAN single point in our DFT code, 21 runs (2 to 140 atoms): 3 to 765 s each on 16 vCPUs (AMD EPYC).", "HSE06 single point in our DFT code, 8 runs (140 atoms): 162 to 396 s each on 32 vCPUs (AMD EPYC).", "HSE06 single point in our DFT code (2 atoms): 7 s on 16 vCPUs (AMD EPYC).", "HSE06 single point in our DFT code (8 atoms): 45 s on 16 vCPUs (AMD EPYC).", "r²SCAN relaxation in our DFT code, 4 runs (560 atoms): 582 to 1,234 s each on 60 vCPUs (Intel Xeon).", "r²SCAN single point in our DFT code, 4 runs (560 atoms): 340 to 892 s each on 60 vCPUs (AMD EPYC, Intel Xeon).", "r²SCAN band edges of a bulk crystal in our DFT code, 2 runs (2 atoms): 5 s each on 16 vCPUs (AMD EPYC).", "HSE06 band edges of a bulk crystal in our DFT code (2 atoms): 7 s on 16 vCPUs (AMD EPYC)."]}